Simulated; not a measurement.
{"formula": "Na2Mg(CO3)2", "space_group": "R-3", "property": "relaxed structure and ground state", "method": {"name": "PBE0", "program": "dft", "in_general": "The crystal is relaxed with density functional theory in a plane-wave PAW code, using PBE0, a hybrid functional with a quarter of exact exchange, with spin. DFT starts from a learned potential's guess (PET-MAD or PET-OMat) where that lies near the starting structure, and from the starting structure too where the guess goes far. A few collinear magnetic orders are tried wherever a moment survives, and the relaxation keeps the starting symmetry unless such an order lowers it. All this is at 0 K, for perfectly ordered crystals, without zero-point energy, spin–orbit coupling, a Hubbard U or long-range dispersion forces. Here r²SCAN relaxes each crystal first and searches its magnetic orders. PBE0 then relaxes it again on a coarser k-mesh, and its energy is corrected to the usual mesh by the change that r²SCAN shows between the two. In HSE06, where we tested it, that leaves an error of about 2 meV per atom in an insulator, and up to 20 in a metal. Where both functionals give a crystal no moments and a gap of over 0.15 eV, and r²SCAN shows that the coarser mesh displaces its structure, that is corrected in the same way."}, "values": {"volume_Å3_per_atom": 10.51, "density_g_per_cm3": 2.73, "formation_energy_eV_per_atom": -1.956, "band_gap_eV": 7.4, "least_direct_gap_eV": 7.5, "magnetic_order": "none"}, "structure": {"cell": {"a": 4.932, "c": 16.458}, "sites": [["Na", "6c", 0, 0, 0.1989], ["Mg", "3a", 0, 0, 0], ["C", "6c", 0, 0, 0.4092], ["O", "18f", 0.0447, 0.452, 0.2562]], "relaxed_in": "PBE0", "starting_structure": "a measured one from the Crystallography Open Database", "before_relaxation": {"space_group": "R-3", "cell": {"a": 4.942, "c": 16.406}, "sites": [["Na", "6c", 0, 0, 0.196], ["Mg", "3a", 0, 0, 0], ["C", "6c", 0, 0, 0.41], ["O", "18f", 0.0403, 0.4657, 0.2567]]}}, "measured": ["Measured at an unlisted temperature: a = 4.942 Å and c = 16.406 Å (American Mineralogist 58, 211, 1973; COD 9000298). The relaxed volume is 0.1% smaller. In the measured cell, the relaxed fractional coordinates put every atom within 0.09 Å of its measured place."], "notes_on_the_results": {"notes": ["Relaxed Na₂Mg(CO₃)₂: space group R-3, 11 atoms in the primitive cell, 10.51 Å³ per atom, 2.73 g/cm³", "Neighbours: Na has 6 O (3 at 2.33 and 3 at 2.60 Å) [3 more O at 2.97 Å]. Mg has 6 O at 2.08 Å [MgO₆ octahedron, angles 87 to 93°]. C has 3 O at 1.28 Å. O has 1 C at 1.28 Å, 1 Mg at 2.08 Å and 2 Na at 2.33 and 2.60 Å. The shortest Na–Na distance is 3.04 Å and Na–Mg 3.27 Å.", "Formation energy: −1.956 eV per atom, from bcc Na (space group Im-3m), hcp Mg (space group P6_3/mmc), graphite (space group P6_3/mmc) and O₂ molecules.", "Magnetism: no moments.", "r²SCAN had relaxed the crystal to 10.36 Å³ per atom.", "Band gap (PBE0): 7.40 eV, indirect, from the zone-boundary point k = (0.5, 0, 0.5) to Γ. The least direct gap is 7.50 eV, at Γ. On this structure r²SCAN's gap is 5.32 eV, and its least direct gap is 5.41 eV. Here k is in the reciprocal axes of the conventional cell."]}, "run_times": {"this_calculation": ["r²SCAN single point, 4 runs (11 atoms): from 4 s (25 k-points) to 10 s (432 k-points) on 4 vCPUs, summing to 32 s.", "r²SCAN relaxation (11 atoms, 98 k-points, 6 steps): 10 s on 4 vCPUs (AMD EPYC).", "PBE0 relaxation (11 atoms, 25 k-points, 6 steps): 12 s on 16 vCPUs (AMD EPYC).", "r²SCAN single point with band energies, 2 runs (11 atoms, 81 k-points): 7 s (bands at 31 k-points) and 11 s (bands at 139 k-points) on 4 vCPUs (Intel Xeon).", "PBE0 single point (11 atoms, 4×4×4 k-mesh): 6 s on 16 vCPUs (AMD EPYC).", "Together these used 8.8 vCPU-minutes."]}}